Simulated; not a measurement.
{"formula": "TlBiGeS3", "space_group": "P2_1/m", "property": "electric field gradients and quadrupole couplings", "method": {"name": "r²SCAN+rVV10", "program": "dft", "known_error": "In our tests on 74 crystals, 83 quadrupole couplings of various elements lay typically 10% from the measured ones, and within 25% four times in five, though small ones can be far off."}, "notes": ["The gradients are for atoms at rest. Vzz is the tensor's principal value of largest size. A coupling is the size of eQVzz/h, for the isotope's tabulated quadrupole moment Q (Stone, IAEA, INDC(NDS)-0833, 2021, and for Bi arXiv:2503.19488). A site's number counts its element's sites in the structure's order. The gradients are calculated with harder PAW data than usual, which can change the gradients at elements other than Bi by about a tenth.", "Spin–orbit coupling is left out, which can move the gradients at and beside Tl and Bi. In our tests it moved some heavy elements' by next to nothing, and Bi's in Bi₂Se₃ by over half.", "The remaining notes are on the crystal's structure and ground state.", "The ground state's two gaps alone don't show whether spin–orbit coupling has inverted the bands.", "Without spin–orbit coupling, the gap in r²SCAN+rVV10 of a compound of Pb, Bi or Po can be far wider than the real one, as it is in PbTe and Bi₂Te₃.", "With spin–orbit coupling a gap in r²SCAN+rVV10 is usually too narrow, unless the bands are inverted, so it needn't be nearer the real one than the gap without."], "caution": "Some of these results are doubtful; see the notes after them.", "values": {"sites": {"Tl": {"Vzz_1e21_V_per_m2": -12.2, "asymmetry": 0.84}, "Bi": {"Vzz_1e21_V_per_m2": -5.42, "asymmetry": 0.99, "isotope": "209Bi", "quadrupole_coupling_size_MHz": 55.3, "highest_NQR_line_MHz": 8.44}, "Ge": {"Vzz_1e21_V_per_m2": -7.98, "asymmetry": 0.07, "isotope": "73Ge", "quadrupole_coupling_size_MHz": 37.8, "highest_NQR_line_MHz": 6.3}, "S1": {"Vzz_1e21_V_per_m2": 6.52, "asymmetry": 0.18, "isotope": "33S", "quadrupole_coupling_size_MHz": 10.9, "highest_NQR_line_MHz": 5.5}, "S2": {"Vzz_1e21_V_per_m2": 5.62, "asymmetry": 0.6, "isotope": "33S", "quadrupole_coupling_size_MHz": 9.43, "highest_NQR_line_MHz": 4.99}, "S3": {"Vzz_1e21_V_per_m2": 1.97, "asymmetry": 0.21, "isotope": "33S", "quadrupole_coupling_size_MHz": 3.31, "highest_NQR_line_MHz": 1.67}}}, "structure": {"cell": {"a": 9.006, "b": 3.847, "c": 9.229, "beta": 102.73}, "sites": [["Tl", "2e", 0.1807, 0.25, 0.1624], ["Bi", "2e", 0.1739, 0.25, 0.629], ["Ge", "2e", 0.5297, 0.25, 0.1186], ["S", "2e", 0.4947, 0.25, 0.7163], ["S", "2e", 0.7974, 0.25, 0.1448], ["S", "2e", 0.8618, 0.25, 0.5971]], "relaxed_in": "r²SCAN+rVV10", "starting_structure": "a calculated one from the Alexandria database"}, "ground_state": {"method": "r²SCAN+rVV10", "program": "dft", "energy_above_hull_meV_per_atom": 75, "magnetic_order": "none"}, "notes_on_the_results": {"notes": ["By Löwdin's projections, Bi's p orbital along the axis of Vzz holds 0.72 electrons, and the two across it 0.71 each on average. These counts move charge from anions to cations, so they compare only between sites with like neighbours, and to about 0.03 electron. In our tests an imbalance of under 0.2 electron followed the gradient poorly.", "Where the asymmetry is near 1, Vzz's sign and axis say little.", "The remaining notes are on the crystal's structure and ground state.", "The crystal's relaxation moved far from the starting structure.", "The crystal's strongest bonds, judged by their lengths, formed layers before its relaxation, and now form a three-dimensional network."]}, "run_times": {"this_property": ["r²SCAN+rVV10 single point with electric field gradients (12 atoms, 120 k-points, 800 eV cutoff): 37 s on 16 vCPUs (Intel Xeon).", "r²SCAN+rVV10 single point (12 atoms, 120 k-points): 17 s on 16 vCPUs (Intel Xeon).", "Together these used 14 vCPU-minutes."]}}